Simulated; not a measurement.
{"formula": "MnFe2Zn", "space_group": "P4/mmm", "property": "magnetic moments under pressure", "method": {"name": "r²SCAN, from cells of slightly less and more volume with the shape and atoms relaxed, at 0 K", "program": "dft", "known_error": "In our tests of r²SCAN on three strongly magnetic metals, the net moment's fall with pressure was within 12% of the measured one in two of them, but three times too small in YFe₂, and in 29 crystals whose d ln m/d ln V was 1 or more, another meta-GGA found no magnetic order in half, and typically differed by a factor of two in the rest."}, "notes": ["The remaining notes are on the crystal's structure and ground state.", "r²SCAN puts the magnetic metals Cr, Fe and Co too low in energy beside many of their compounds, so one that has been made can seem unstable, most of all where that element is among its competing phases.", "r²SCAN can give a metal moments that are too large, or that the real one lacks, and can choose the wrong order."], "structure": {"cell": {"a": 2.547, "c": 7.971}, "sites": [["Mn", "1a", 0, 0, 0], ["Fe", "2h", 0.5, 0.5, 0.2545], ["Zn", "1b", 0, 0, 0.5]], "relaxed_in": "r²SCAN", "starting_structure": "a calculated one from the Alexandria database"}, "values": {"log_moment_slope_with_log_volume": 0.56, "hydrostatic_bulk_modulus_GPa": 125}, "ground_state": {"method": "r²SCAN", "program": "dft", "energy_above_hull_meV_per_atom": 129, "magnetic_order": "ferromagnetic"}, "notes_on_the_results": {"notes": ["With 2% less and more volume (steps of 0.02 in ln V), and the shape and atoms relaxed, in the same magnetic order, the pressure changes by +2.62 and −2.37 GPa, which is a bulk modulus of 125 GPa. Each 1% of volume changes a by 0.34% and c by 0.32%.", "The integral of the spin density's size, which is 2.45 μB per atom, changes by −1.13% when squeezed and by +1.11% when stretched, so d ln m/d ln V is 0.56. The net moment changes by −0.090 and +0.090 μB per formula unit."]}, "run_times": {"this_property": ["r²SCAN relaxation in a fixed cell, 7 runs (4 atoms, 3,888 k-points, spin-polarised): from 6 s (1 step) to 32 s (3 steps) on 16 vCPUs, summing to 2.2 min."]}}